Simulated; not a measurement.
{"series": "Permittivity and gap: rutile TiO₂ with n times 2 Al for Ti and 1 O vacancy, in the lowest arrangement found, as a (001) film at +2% biaxial strain", "what_changes": "the share", "about": "These values are gathered from the members' own records, and the series may have further members that aren't given here. A pair of members is compared in the methods that have both. The methods disagree on it if two put it in opposite orders, each by more than any stated margin, and it's otherwise too close to tell if one is within that margin. Signs are counted likewise. A percentage is null where the mean size is within the margin. Agreement between methods doesn't show that they're right.", "quantities": [{"quantity": "1000 over the static permittivity normal to the film", "methods_and_checks": [{"for": ["n = 0"], "about": "DFT in VASP at 0 K, in small ordered cells, from structures that the learned potential PET-MAD proposed. Each functional has its own relaxations. A ferroelectric cell's permittivity is that of one frozen domain. So a dopant or strain that makes it more polar can lower it here, and yet raise it at room temperature, by bringing the Curie point nearer. No such permittivity has a check against measurements. Of the checks against measurements that bear on such cells, r²SCAN+rVV10 passed 1 and missed 3, as the members' records say. Undoped rutile TiO₂ is much too soft here. Its permittivity in r²SCAN+rVV10 is about 270 along a and 440 along c, against a measured 90 and 167 at room temperature, and 115 and 251 at 4 K (Samara and Peercy). So it probably turns polar too readily with strain or dopants. In PBEsol even the stress-free crystal distorts, by its vibration at (½, ½, ¼), which the real one doesn't."}, {"for": ["n = 1 in 16 formula units, Ti₁₄Al₂O₃₁", "n = 1 in 8 formula units, Ti₆Al₂O₁₅"], "about": "DFT in VASP at 0 K, in small ordered cells, from structures that the learned potential PET-MAD proposed. Each functional has its own relaxations. A ferroelectric cell's permittivity is that of one frozen domain. So a dopant or strain that makes it more polar can lower it here, and yet raise it at room temperature, by bringing the Curie point nearer. No such permittivity has a check against measurements. Of the checks against measurements that bear on such cells, r²SCAN+rVV10 passed 1 and missed 4, as the members' records say. It missed the check of changes with doping and alloying. A doped cell is one arrangement in one shape of cell, either of which can decide the sign of a change. Undoped rutile TiO₂ is much too soft here. Its permittivity in r²SCAN+rVV10 is about 270 along a and 440 along c, against a measured 90 and 167 at room temperature, and 115 and 251 at 4 K (Samara and Peercy). So it probably turns polar too readily with strain or dopants. In PBEsol even the stress-free crystal distorts, by its vibration at (½, ½, ¼), which the real one doesn't."}], "members": [{"member": "n = 0", "note": "Its own record lists a doubt.", "PBEsol": 3.1, "LDA": 2.5}, {"member": "n = 1 in 16 formula units, Ti₁₄Al₂O₃₁", "note": "Its own record lists a doubt."}, {"member": "n = 1 in 8 formula units, Ti₆Al₂O₁₅", "note": "As the cell repeats, its added Al atoms form endless sheets of sites under 4.7 Å apart. By formal charges, its ions' shifts give a polarisation in µC/cm² of 14.8 in r²SCAN+rVV10, 16 in PBEsol and 13.7 in the LDA. Its own record lists a doubt.", "r²SCAN+rVV10": 13.5, "PBEsol": 11.5, "LDA": 13.5}]}, {"quantity": "1000 over the mean static permittivity", "methods_and_checks": [{"for": ["n = 0"], "about": "DFT in VASP at 0 K, in small ordered cells, from structures that the learned potential PET-MAD proposed. Each functional has its own relaxations. A ferroelectric cell's permittivity is that of one frozen domain. So a dopant or strain that makes it more polar can lower it here, and yet raise it at room temperature, by bringing the Curie point nearer. No such permittivity has a check against measurements. Of the checks against measurements that bear on such cells, r²SCAN+rVV10 passed 1 and missed 3, as the members' records say. Undoped rutile TiO₂ is much too soft here. Its permittivity in r²SCAN+rVV10 is about 270 along a and 440 along c, against a measured 90 and 167 at room temperature, and 115 and 251 at 4 K (Samara and Peercy). So it probably turns polar too readily with strain or dopants. In PBEsol even the stress-free crystal distorts, by its vibration at (½, ½, ¼), which the real one doesn't."}, {"for": ["n = 1 in 16 formula units, Ti₁₄Al₂O₃₁", "n = 1 in 8 formula units, Ti₆Al₂O₁₅"], "about": "DFT in VASP at 0 K, in small ordered cells, from structures that the learned potential PET-MAD proposed. Each functional has its own relaxations. A ferroelectric cell's permittivity is that of one frozen domain. So a dopant or strain that makes it more polar can lower it here, and yet raise it at room temperature, by bringing the Curie point nearer. No such permittivity has a check against measurements. Of the checks against measurements that bear on such cells, r²SCAN+rVV10 passed 1 and missed 4, as the members' records say. It missed the check of changes with doping and alloying. A doped cell is one arrangement in one shape of cell, either of which can decide the sign of a change. Undoped rutile TiO₂ is much too soft here. Its permittivity in r²SCAN+rVV10 is about 270 along a and 440 along c, against a measured 90 and 167 at room temperature, and 115 and 251 at 4 K (Samara and Peercy). So it probably turns polar too readily with strain or dopants. In PBEsol even the stress-free crystal distorts, by its vibration at (½, ½, ¼), which the real one doesn't."}], "members": [{"member": "n = 0", "note": "Its own record lists a doubt.", "r²SCAN+rVV10": 5.2, "PBEsol": 5.1, "LDA": 3.9}, {"member": "n = 1 in 16 formula units, Ti₁₄Al₂O₃₁", "note": "Its own record lists a doubt.", "r²SCAN+rVV10": 4.0}, {"member": "n = 1 in 8 formula units, Ti₆Al₂O₁₅", "note": "As the cell repeats, its added Al atoms form endless sheets of sites under 4.7 Å apart. By formal charges, its ions' shifts give a polarisation in µC/cm² of 14.8 in r²SCAN+rVV10, 16 in PBEsol and 13.7 in the LDA. Its own record lists a doubt.", "r²SCAN+rVV10": 22.9, "PBEsol": 20.7, "LDA": 22.7}]}, {"quantity": "the permittivity between fields of ±1 MV/cm normal to the film", "methods_and_checks": [{"for": ["n = 0"], "about": "DFT in VASP at 0 K, in small ordered cells, from structures that the learned potential PET-MAD proposed. Each functional has its own relaxations. Of the checks against measurements that bear on such cells, r²SCAN+rVV10 passed none and missed 1, as the members' records say."}, {"for": ["n = 1 in 16 formula units, Ti₁₄Al₂O₃₁", "n = 1 in 8 formula units, Ti₆Al₂O₁₅"], "about": "DFT in VASP at 0 K, in small ordered cells, from structures that the learned potential PET-MAD proposed. Each functional has its own relaxations. Of the checks against measurements that bear on such cells, r²SCAN+rVV10 passed none and missed 1, as the members' records say. A doped cell is one arrangement in one shape of cell, either of which can decide the sign of a change."}], "members": [{"member": "n = 0", "note": "Its own record lists a doubt.", "r²SCAN+rVV10": 428.0, "PBEsol": 530.0, "LDA": 397.0}, {"member": "n = 1 in 16 formula units, Ti₁₄Al₂O₃₁", "note": "The field switches it in every functional. Its own record lists a doubt."}, {"member": "n = 1 in 8 formula units, Ti₆Al₂O₁₅", "note": "As the cell repeats, its added Al atoms form endless sheets of sites under 4.7 Å apart. Its own record lists a doubt.", "r²SCAN+rVV10": 72.1, "PBEsol": 85.2, "LDA": 72.5}]}, {"quantity": "the gap, in eV", "methods_and_checks": [{"for": ["n = 0"], "about": "DFT in VASP at 0 K, in small ordered cells, from structures that the learned potential PET-MAD proposed. Each functional has its own relaxations, but for the hybrids and any G₀W₀, which are on the r²SCAN+rVV10 structures. Of the checks against measurements that bear on such cells, HSE06 passed 1 and missed none, as the members' records say."}, {"for": ["n = 1 in 16 formula units, Ti₁₄Al₂O₃₁", "n = 1 in 8 formula units, Ti₆Al₂O₁₅"], "about": "DFT in VASP at 0 K, in small ordered cells, from structures that the learned potential PET-MAD proposed. Each functional has its own relaxations, but for the hybrids and any G₀W₀, which are on the r²SCAN+rVV10 structures. Of the checks against measurements that bear on such cells, HSE06 passed 1 and missed none, as the members' records say. A doped cell is one arrangement in one shape of cell, either of which can decide the sign of a change."}], "members": [{"member": "n = 0", "note": "Its own record lists a doubt.", "r²SCAN+rVV10": 2.29, "PBEsol": 1.97, "HSE06": 3.47, "dielectric-dependent hybrid": 3.15}, {"member": "n = 1 in 16 formula units, Ti₁₄Al₂O₃₁", "note": "Its own record lists a doubt.", "r²SCAN+rVV10": 2.36, "PBEsol": 2.1, "LDA": 1.95, "HSE06": 3.54, "dielectric-dependent hybrid": 3.38}, {"member": "n = 1 in 8 formula units, Ti₆Al₂O₁₅", "note": "As the cell repeats, its added Al atoms form endless sheets of sites under 4.7 Å apart. Its own record lists a doubt.", "r²SCAN+rVV10": 2.57, "PBEsol": 2.18, "LDA": 2.13, "HSE06": 3.79, "dielectric-dependent hybrid": 3.81}]}]}